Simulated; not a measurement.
{"formula": "Ba2NiCuN", "space_group": "P4/mmm", "property": "Bader charges", "method": {"name": "r²SCAN, with Bader's analysis of the density", "program": "our DFT code", "known_error": "In our tests on over 100 crystals, our DFT code's and VASP's mean charges of an element differed by 0.01 e in the median, and by about 0.3 e at most, in perchlorates, where our DFT code's match a calculation with all the electrons."}, "notes": ["A Bader charge is not an oxidation state: in a salt it's usually smaller, and in an alloy it also counts how the atoms share the space.", "Our own script averages the atoms' charges, and gives any maximum of the density on a bond between two like atoms of a non-metal or metalloid to those atoms.", "Electrons between the atoms, as in an electride, count as an atom's unless the density has a maximum there."], "structure": {"cell": {"a": 5.708, "c": 3.551}, "sites": [["Ba", "2e", 0, 0.5, 0.5], ["Ni", "1a", 0, 0, 0], ["Cu", "1c", 0.5, 0.5, 0], ["N", "1b", 0, 0, 0.5]], "relaxed_in": "r²SCAN", "starting_structure": "a calculated one from the Alexandria database"}, "values": {"mean_charges_e": {"Ba": 1.16, "Ni": 0.01, "Cu": -0.91, "N": -1.42}, "mean_basin_volumes_Å3": {"Ba": 26.6, "Ni": 19.3, "Cu": 29.0, "N": 14.0}}, "ground_state": {"method": "r²SCAN", "program": "our DFT code", "energy_above_hull_meV_per_atom": 72, "magnetic_order": "none"}, "run_times": {"this_property": ["Our DFT code, r²SCAN single point with Bader charges (5 atoms, 720 k-points): 18 s on 4 vCPUs (Intel Xeon)."]}}